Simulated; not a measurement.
{"formula": "C16H14CdN6S4", "space_group": "P-1", "property": "Seebeck coefficient against doping and temperature", "of": {"carriers": "electrons"}, "method": {"name": "Boltzmann equation at a constant relaxation time, on HSE06's bands with spin–orbit coupling, as our own script fitted them to its levels and r²SCAN's", "program": "The DFT code and BoltzTraP2 26.3.1", "known_error": "In our only tests with gaps over 1 eV in r²SCAN, on three oxides and TiCoSb, whose gaps reach 2.2 eV, it fell short of all 14 measured coefficients, typically by a third. Our checks add no k-points between the lines that a note describes, so a value can occasionally be off by several times what they show, above all where many bands cross near an edge, as in a supercell."}, "notes": ["Each mass is that of one parabolic band with as many electrons and the same conductivity or Seebeck coefficient.", "While one sign of carrier conducts, the coefficient depends on how the relaxation time changes with energy, and not on its length. The second set of values has scattering in proportion to the density of states, which in doped crystals missed measurements by more, nearly always falling short, and sometimes had the wrong sign.", "The highest power factor is sought among the dopings of 10¹⁷ to 10²¹ per cm³ that give the coefficient the carriers' own sign, and leave the Fermi level within 0.5 eV of the gap.", "Doping only moves the Fermi level in the static crystal's bands, which is crude at 10²¹ per cm³. Phonon drag and polarons are left out, and whether the crystal can be so doped or so heated isn't calculated.", "The remaining notes are on the crystal's structure and ground state.", "The gap in r²SCAN+rVV10 is typically 20 to 30% too narrow, by our tests."], "caution": "Some of these results are doubtful; see the notes after them.", "values": {"net_doping_per_cm3": [1e+18, 1e+19, 1e+20, 1e+21], "seebeck_coefficient_microvolt_per_K": {"300 K": [-702, -504, -304, -91], "600 K": [-714, -516, -316, -97], "900 K": [-722, -524, -324, -109]}, "seebeck_coefficient_with_scattering_by_density_of_states_microvolt_per_K": {"300 K": [-692, -493, -295, -89], "600 K": [-713, -515, -315, -100], "900 K": [-725, -527, -327, -115]}, "seebeck_coefficient_by_axis_microvolt_per_K": {"best conducting": {"300 K": [-710, -511, -312, -97], "600 K": [-718, -519, -319, -100], "900 K": [-724, -526, -326, -110]}, "second": {"300 K": [-684, -485, -286, -73], "600 K": [-704, -505, -305, -88], "900 K": [-714, -515, -315, -100]}, "third": {"300 K": [-698, -499, -300, -89], "600 K": [-716, -517, -317, -102], "900 K": [-735, -537, -337, -131]}}, "conductivity_over_relaxation_time_1e18_per_ohm_m_s": {"300 K": [0.003, 0.03, 0.29, 2.3], "600 K": [0.0017, 0.017, 0.17, 1.3], "900 K": [0.0012, 0.012, 0.12, 0.94]}, "conductivity_over_relaxation_time_by_axis_1e18_per_ohm_m_s": {"best conducting": {"300 K": [0.0063, 0.063, 0.62, 5.1], "600 K": [0.0039, 0.038, 0.38, 3.0], "900 K": [0.0027, 0.027, 0.27, 2.1]}, "second": {"300 K": [0.0025, 0.024, 0.24, 1.6], "600 K": [0.0013, 0.013, 0.12, 0.92], "900 K": [0.00086, 0.0085, 0.083, 0.63]}, "third": {"300 K": [0.00019, 0.0019, 0.019, 0.14], "600 K": [0.00011, 0.0011, 0.011, 0.086], "900 K": [8.1e-05, 0.00081, 0.0079, 0.064]}}, "fermi_level_above_the_conduction_band_bottom_eV": {"300 K": [-0.17, -0.11, -0.05, 0.02], "600 K": [-0.38, -0.26, -0.14, 0.0], "900 K": [-0.59, -0.41, -0.23, -0.03]}, "conductivity_mass_in_electron_masses": {"300 K": [9.4, 9.4, 9.6, 12], "600 K": [16, 16, 16, 21], "900 K": [23, 23, 24, 30]}, "seebeck_mass_in_electron_masses": {"300 K": [5.0, 5.0, 4.9, 3.2], "600 K": [2.8, 2.8, 2.7, 1.7], "900 K": [2.0, 2.0, 1.9, 1.3]}, "highest_power_factor_over_relaxation_time_1e10_W_per_m_K2_s": {"300 K": 3.6, "600 K": 2.3, "900 K": 1.8}, "doping_at_that_power_factor_per_cm3": {"300 K": 3e+20, "600 K": 3e+20, "900 K": 4e+20}, "seebeck_coefficient_at_that_power_factor_microvolt_per_K": {"300 K": -198, "600 K": -205, "900 K": -206}, "gap_of_these_bands_eV": 3.37}, "structure": {"cell": {"a": 5.803, "b": 9.196, "c": 10.673, "alpha": 105.42, "beta": 104.74, "gamma": 103.31}, "sites": [["Cd", "1a", 0, 0, 0], ["C", "2i", 0.0127, 0.4043, 0.7828], ["C", "2i", 0.046, 0.8998, 0.6955], ["C", "2i", 0.1072, 0.5047, 0.2755], ["C", "2i", 0.3649, 0.8097, 0.306], ["C", "2i", 0.3641, 0.5681, 0.3522], ["C", "2i", 0.4226, 0.7979, 0.9815], ["C", "2i", 0.4929, 0.7229, 0.3652], ["C", "2i", 0.504, 0.5239, 0.5761], ["N", "2i", 0.0418, 0.0352, 0.2264], ["N", "2i", 0.1182, 0.7444, 0.2348], ["N", "2i", 0.2712, 0.8532, 0.0089], ["H", "2i", 0.0307, 0.817, 0.197], ["H", "2i", 0, 0.3854, 0.2626], ["H", "2i", 0.2109, 0.4453, 0.843], ["H", "2i", 0.3112, 0.4982, 0.5773], ["H", "2i", 0.3075, 0.2237, 0.5765], ["H", "2i", 0.4505, 0.931, 0.3136], ["H", "2i", 0.4004, 0.3485, 0.3713], ["S", "2i", 0.1607, 0.8091, 0.5877], ["S", "2i", 0.3707, 0.2839, 0.0568]], "relaxed_in": "r²SCAN+rVV10", "starting_structure": "a measured one from the Crystallography Open Database"}, "ground_state": {"method": "r²SCAN+rVV10", "program": "dft", "energy_above_hull_meV_per_atom": 215, "magnetic_order": "none"}, "notes_on_the_results": {"notes": ["The electrons are so heavy that they may hop rather than move in bands, which the calculation assumes.", "The bands are r²SCAN's, corrected by a fit to HSE06's own levels at 37 k-points. Near the edges the fit misses a point that is left out of it by about 1 meV, on average.", "The bands have a gap of 3.37 eV.", "Within 0.3 eV of their bottom, the conduction bands have minima at the zone-boundary point k = (0.5, −0.5, 0) (one valley). Here k is in the reciprocal axes of the conventional cell. Valleys with a barrier of under 15 meV between them count as one. Where two bands cross, the interpolation can make the crossing look like a valley.", "The sums count the calculated bands' states within 1.2 eV of the band edges, with BoltzTraP2's limit on the Fermi function's argument (fd._FD_XMAX) set to 60. For the second set, our script finds the mean squared velocity at each energy in bins of 0.005 meV, on up to eight randomly shifted k-meshes.", "BoltzTraP2 interpolated the bands from 170 k-points that symmetry leaves distinct, and misses further points near the edges by about 2 meV. The crystal's lattice planes lie up to 9.7 Å apart, so each k-point near a band edge was put on a line of 12 across the zone, at right angles to those planes. As a check, the sums were repeated with lines of half as many, and with a Fourier series that is smoother from one line to the next, each time with other random shifts. That changes the given tables of Seebeck coefficients and conductivities by 2% or less, with a coefficient's size taken as at least 86 μV/K and at most 500.", "The values without an axis are for grains of all orientations side by side. In so low a symmetry the axes are the conductivity's principal ones, which are found anew at each doping and temperature. It can conduct under 5% as well along the third as it does at best, so the coefficient there is of little use."]}, "run_times": {"this_property": ["r²SCAN single point, 2 runs (41 atoms): 8 s (24 k-points) and 17 s (84 k-points) on 16 vCPUs (AMD EPYC).", "r²SCAN single point with band energies, 3 runs (41 atoms, 24 k-points): from 11 s (bands at 30 k-points) to 19 s (bands at 67 k-points) on 16 vCPUs (AMD EPYC), summing to 48 s.", "r²SCAN+SOC single point with band energies, 3 runs (41 atoms, 24 k-points): from 21 s (bands at 7 k-points) to 71 s (bands at 40 k-points) on 16 vCPUs (Intel Xeon), summing to 2.3 min.", "Gaussian-process model of a hybrid's correction to the bands, 3 runs: 1 to 2 s each on 4 vCPUs (AMD EPYC), summing to 4 s.", "HSE06+SOC single point with band energies, 3 runs (41 atoms, 12 k-points, light settings): from 2.5 min to 3.1 min (both of those: bands at 9 k-points) on 32 vCPUs (Intel Xeon), summing to 8.5 min.", "r²SCAN+SOC single point with band energies, 2 runs (41 atoms, 24 k-points): 2.1 min (bands at 66 k-points) and 2.6 min (bands at 67 k-points) on 16 vCPUs (Intel Xeon).", "BoltzTraP2, band interpolation and Boltzmann transport, 3 runs (41 atoms, 12 bands): from 16 s to 27 s (both of those: 170 irreducible k-points) on 4 vCPUs (AMD EPYC), summing to 69 s.", "BoltzTraP2, band interpolation and search for valleys (41 atoms, 12 bands, 43 irreducible k-points): 3 s on 4 vCPUs (AMD EPYC).", "Together these used 6.8 vCPU-hours."]}}